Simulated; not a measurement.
{"formula": "Sr3CuAu3", "space_group": "C2/m", "property": "Bader charges", "method": {"name": "r²SCAN, with Bader's analysis of the density", "program": "our DFT code", "known_error": "In our tests on over 100 crystals, our DFT code's and VASP's mean charges of an element differed by 0.01 e in the median, and by about 0.3 e at most, in perchlorates, where our DFT code's match a calculation with all the electrons."}, "notes": ["Sites are numbered by element in the order of the structure's list, and are given only where an element's atoms differ by 0.05 e or more.", "A Bader charge is not an oxidation state: in a salt it's usually smaller, and in an alloy it also counts how the atoms share the space.", "Our own script averages the atoms' charges, and gives any maximum of the density on a bond between two like atoms of a non-metal or metalloid to those atoms.", "Electrons between the atoms, as in an electride, count as an atom's unless the density has a maximum there.", "The values leave out spin–orbit coupling."], "values": {"mean_charges_e": {"Sr": 1.37, "Cu": -0.33, "Au": -1.26}, "charges_of_unlike_sites_e": {"Sr1": 1.35, "Sr2": 1.36, "Sr3": 1.41, "Au1": -1.07, "Au2": -1.37, "Au3": -1.36}, "mean_basin_volumes_Å3": {"Sr": 20.6, "Cu": 20.9, "Au": 35.7}}, "structure": {"cell": {"a": 11.455, "b": 4.388, "c": 16.068, "beta": 109.97}, "sites": [["Sr", "4i", 0.0309, 0, 0.2694], ["Sr", "4i", 0.1752, 0, 0.5793], ["Sr", "4i", 0.3302, 0, 0.9014], ["Cu", "4i", 0.3864, 0, 0.1241], ["Au", "4i", 0.0665, 0, 0.9404], ["Au", "4i", 0.3158, 0, 0.2621], ["Au", "4i", 0.4591, 0, 0.5774]], "relaxed_in": "r²SCAN", "starting_structure": "a calculated one from the Alexandria database"}, "ground_state": {"method": "r²SCAN", "program": "our DFT code", "energy_above_hull_meV_per_atom": 40, "magnetic_order": "none"}, "run_times": {"this_property": ["Our DFT code, r²SCAN single point with Bader charges (14 atoms, 225 k-points): 15 s on 16 vCPUs (AMD EPYC)."]}}